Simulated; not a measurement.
{"formula": "MgCo3(P2O7)2", "space_group": "P2_1/c", "property": "magnetic ground state among collinear orders", "method": {"name": "r²SCAN+U (U = 2.3 eV on Co)", "program": "dft", "known_error": "On oxides and halides with a U in our tests, it told rightly whether a magnet has a net moment or is an antiferromagnet in 158 of 184, missed measured ordered moments by 0.3 μB on average, and gave an order to 10 of 11 that really have none. Its competing phases and elements may have used any of our builds. Put on one zero, their energies agreed within 0.13 meV per atom in nine of ten, but about one magnetic run in fifty ended in another state."}, "notes": ["The moments are spins alone, and a site's is that within a sphere whose radius is about 0.4 of its atom's shortest bond.", "A label such as Co1 counts that element's sites, in the structure's order.", "In our tests on oxides, the gap in r²SCAN with a U missed measured ones by 0.5 eV on average, and was about as often too wide as too narrow."], "caution": "Some of these results are doubtful; see the notes after them.", "values": {"magnetic_order": "antiferromagnetic", "kind_of_order_is_decided_in_this_method": true, "net_moment_μB_per_formula_unit": 0.0, "site_moments_μB": {"Co1": [2.61, -2.61], "Co2": [2.61, -2.61], "O4": [0.04, -0.04], "O6": [0.04, -0.04], "O7": [0.05, -0.05]}, "list_of_orders": [{"order": "the ground state's order (spins opposed in none of the Co1–Co2 pairs at 3.00 Å, all at 4.76 Å, none at 4.81 Å, all of the Co2–Co2 pairs at 5.12 Å and none at 5.14 Å)", "energy_meV_per_magnetic_atom": -2.3}, {"order": "spins opposed in none of the Co1–Co2 pairs at 3.00 Å, none at 4.76 Å, none at 4.81 Å, none of the Co2–Co2 pairs at 5.12 Å and all at 5.14 Å", "energy_meV_per_magnetic_atom": -1.6}, {"order": "spins opposed in none of the Co1–Co2 pairs at 3.00 Å, all at 4.76 Å, none at 4.81 Å, all of the Co2–Co2 pairs at 5.12 Å and all at 5.14 Å", "energy_meV_per_magnetic_atom": -1.4}, {"order": "parallel spins", "energy_meV_per_magnetic_atom": 0}, {"order": "spins opposed in all of the Co1–Co2 pairs at 3.00 Å, none at 4.76 Å, all at 4.81 Å, all of the Co2–Co2 pairs at 5.12 Å and all at 5.14 Å", "energy_meV_per_magnetic_atom": 1.1}]}, "structure": {"cell": {"a": 7.238, "b": 7.359, "c": 9.612, "beta": 113.19}, "sites": [["Mg", "2a", 0, 0, 0], ["Co", "2b", 0.5, 0, 0], ["Co", "4e", 0.3163, 0.1302, 0.4771], ["P", "4e", 0.0833, 0.0934, 0.6981], ["P", "4e", 0.3632, 0.7005, 0.1854], ["O", "4e", 0.122, 0.2413, 0.6033], ["O", "4e", 0.1317, 0.5528, 0.8308], ["O", "4e", 0.1589, 0.5957, 0.1565], ["O", "4e", 0.2063, 0.12, 0.8701], ["O", "4e", 0.3, 0.6204, 0.6012], ["O", "4e", 0.4706, 0.7103, 0.3572], ["O", "4e", 0.4753, 0.5819, 0.1154]], "relaxed_in": "r²SCAN+U (U = 2.3 eV on Co)", "starting_structure": "a calculated one from the Materials Project"}, "ground_state": {"method": "r²SCAN+U", "program": "dft", "energy_above_hull_meV_per_atom": 46}, "notes_on_the_results": {"notes": ["By their coarse meshes of k-points, the list's energies can be several meV off.", "Spins are parallel out to 3.16 Å, and opposed in all of the Co1–Co2 pairs at 4.76 Å and in none at 4.81 Å. The spins form alternating (001) layers, 4.4 Å apart.", "This is the lowest state found from 19 collinear starts. The list's distances and energies, per Co, are from rougher runs with fewer k-points, on the structure relaxed from parallel spins. With the full k-points, and relaxed only where that promised a gain, this state lies 2.3 meV per Co below parallel spins. Relaxing this order promised next to no gain, so its structure is the one to which the parallel start relaxed. The list leaves out further states, from −0.8 up.", "The electrons with a U may settle in several states, and this is the lowest that a search found in this cell."]}}